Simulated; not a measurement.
{"material": "Rh(111) on Hf-ended SrHfO₃(101) (orthorhombic perovskite structure)", "family": "metal films on oxides and halides", "design": {"metal": "Rh(111)", "substrate": "SrHfO3(101):Hf"}, "interface": "Rh(111) on Hf-ended SrHfO₃(101) (orthorhombic perovskite structure)", "metal_structure": "fcc", "model": "A clean film on a clean face, at 0 K. It is strained to a common cell with at least six of its atoms to a layer, and never to a smaller one or a multiple of that, even where the two lattices match, so it usually meets the face at many different sites. The work of adhesion is the work to part them, or twice the metal's surface energy if that is less. The contact angle follows from it by the Young–Dupré equation.", "method": "r²SCAN+rVV10 with PAW at 450 eV, in the DFT code. The learned potential PET-MAD searched for the face's reconstruction and the film's placing, and DFT relaxed the lowest that it found, with the ceramic's lower half held and the film's outer layers rigid. There is no dipole correction. Each material's crystal and surface energy, and an insulator's band edges, were calculated once beforehand, and aren't among this design's timed runs.", "check_against_measurements": {"summary": "The work of adhesion was compared with published wetting, mostly read at second hand (Harding 1970, Ogino 1973, Li 1992, Gladkikh 2015, and others). Nearly all is of liquid drops, whose works were divided by 0.78, the median ratio of the liquids' measured tensions to the calculated surface energies. On 46 pairs, changes were 0.73 J/m² off, against 0.84 for predicting none, but changes of substrate alone were no better than predicting none, and Fe, Co and Ni on silica came out about 1 J/m² too low. So the least change is supported only for a change of metal. A single contact angle, fitted to all pairs, does better, at 0.60. Pairs that reacted in the laboratory were left out, though some are allowed here, such as Ti on MgO. The angle was not scored, and the height and the barrier are unchecked. Three pairs that were found later, on Y₂O₃ and BaTiO₃, were missed by 0.4 to 0.6 J/m², and leave those figures nearly as they are. Only 16 of the listed crystals were compared, so the rest are unchecked, as are films of Sb, Bi and compounds.", "properties": {"work of adhesion": {"bar": "missed, with an error in a change of 0.73 J/m² where at most 0.45 was allowed, and 73% of signs right where 80% were needed", "least_change_taken_as_resolved": "0.8 J/m²"}}, "failed": {"a work of adhesion's change between two substrates": "an error in a change of 0.68 J/m², against a bar of 0.45 and 0.60 for predicting no change"}}, "warnings": ["This face's ending names its highest atoms, or an ionic crystal's highest cation, which needn't make up its whole outer plane."], "work_of_adhesion_J_per_m2": 1.67, "work_to_part_J_per_m2": 1.67, "work_to_part_before_sides_relax_J_per_m2": 2.22, "work_to_part_by_PET_MAD_J_per_m2": 1.06, "given_back_as_sides_relax_J_per_m2": {"film": 0.17, "ceramic": 0.38}, "contact_angle_degrees": 112, "metal_surface_energy_J_per_m2": 2.67, "ceramic_surface_energy_mean_of_both_faces_J_per_m2": 1.5, "first_layer_above_highest_ceramic_atom_angstrom": 2.15, "first_layer_to_nearest_ceramic_atom": {"Rh–O": {"least_angstrom": 2.08, "mean_angstrom": 2.75, "film_atoms": 21, "film_atoms_near_the_least": 9, "near_means_within_angstrom": 0.35}, "Rh–Hf": {"least_angstrom": 2.66, "mean_angstrom": 3.01, "film_atoms": 21, "film_atoms_near_the_least": 12, "near_means_within_angstrom": 0.35}, "Rh–Sr": {"least_angstrom": 4.42, "mean_angstrom": 4.75, "film_atoms": 21, "film_atoms_near_the_least": 13, "near_means_within_angstrom": 0.35}}, "in_the_top_angstrom_of_a_cell_of_the_bare_face": "8 O and 4 Hf", "area_angstrom2": 132.8, "film_principal_strains": [0.0515, -0.0324], "angle_as_laid_between_film_shortest_in_plane_bond_and_face_shortest_repeat_degrees": 0.0, "k_mesh": [3, 2, 1], "electron_barrier_with_HSE06_edges_eV": 3.03, "ceramic_HSE06_gap_on_its_mesh_eV": 5.88, "barrier_range_over_the_middle_atoms_eV": 0.25, "barrier_definition": "The bulk's HSE06 conduction edge, lined up on the electrostatic potential at the slab's middle atoms, less the slab's r²SCAN+rVV10 Fermi level. The range is the span of those atoms' line-ups. That span is between single sites of a thin, relaxed slab, and isn't the mean's error. In 173 test designs the innermost atoms alone moved the mean by at most about 0.25 eV.", "bulk_HSE06_and_r2SCAN_edges_seconds_on_16_CPUs": 79, "crystals": ["SrHfO₃ is indexed in Pnma, with a = 5.781 Å, b = 8.139 Å, c = 5.754 Å, as DFT relaxed it. It started from the Materials Project's entry mp-3378, which PET-MAD relaxed first."], "structure_relaxed_by_PET_MAD": {"cell_angstrom": [[0.0, -8.139, 0.0], [16.313, 0.0, 0.0], [0.0, 0.0, 30.184]], "elements": ["O", "O", "O", "O", "O", "O", "O", "O", "Hf", "Hf", "Hf", "Hf", "Hf", "Hf", "Hf", "Hf", "O", "O", "O", "O", "O", "O", "O", "O", "Sr", "Sr", "Sr", "Sr", "O", "O", "O", "O", "O", "O", "O", "O", "Sr", "Sr", "Sr", "Sr", "O", "O", "O", "O", "O", "O", "O", "O", "Hf", "Hf", "Hf", "Hf", "Hf", "Hf", "Hf", "Hf", "O", "O", "O", "O", "O", "O", "O", "O", "Sr", "Sr", "Sr", "Sr", "O", "O", "O", "O", "O", "O", "O", "O", "Sr", "Sr", "Sr", "Sr", "O", "O", "O", "O", "O", "O", "O", "O", "Hf", "Hf", "Hf", "Hf", "Hf", "Hf", "Hf", "Hf", "O", "O", "O", "O", "O", "O", "O", "O", "Sr", "Sr", "Sr", "Sr", "O", "O", "O", "O", "O", "O", "O", "O", "Sr", "Sr", "Sr", "Sr", "Rh", "Rh", "Rh", "Rh", "Rh", "Rh", "Rh", "Rh", "Rh", "Rh", "Rh", "Rh", "Rh", "Rh", "Rh", "Rh", "Rh", "Rh", "Rh", "Rh", "Rh", "Rh", "Rh", "Rh", "Rh", "Rh", "Rh", "Rh", "Rh", "Rh", "Rh", "Rh", "Rh", "Rh", "Rh", "Rh", "Rh", "Rh", "Rh", "Rh", "Rh", "Rh", "Rh", "Rh", "Rh", "Rh", "Rh", "Rh", "Rh", "Rh", "Rh", "Rh", "Rh", "Rh", "Rh", "Rh", "Rh", "Rh", "Rh", "Rh", "Rh", "Rh", "Rh", "Rh", "Rh", "Rh", "Rh", "Rh", "Rh", "Rh", "Rh", "Rh", "Rh", "Rh", "Rh", "Rh", "Rh", "Rh", "Rh", "Rh", "Rh", "Rh", "Rh", "Rh"], "positions_angstrom": [[9.827, -2.021, 15.969], [2.25, -1.983, 16.002], [12.208, -3.733, 15.942], [4.175, -4.423, 15.979], [12.188, -8.386, 15.901], [4.206, -7.854, 15.911], [14.143, -6.147, 15.998], [6.585, -6.119, 15.915], [10.133, 0.01, 15.648], [2.137, 0.078, 15.72], [14.269, -8.226, 15.735], [6.251, -8.179, 15.625], [14.31, -4.015, 15.703], [6.217, -4.056, 15.657], [10.157, -4.063, 15.658], [2.079, -4.099, 15.695], [14.386, -2.049, 15.199], [6.063, -2.048, 15.258], [8.191, -0.037, 15.07], [0.046, -0.004, 15.72], [8.186, -4.034, 15.138], [0.039, -4.049, 15.346], [10.26, -6.092, 15.262], [1.987, -6.08, 15.215], [12.232, -6.156, 13.744], [4.072, -6.085, 13.79], [-0.08, -6.114, 13.786], [8.129, -6.088, 13.713], [10.513, -3.736, 13.671], [2.376, -3.708, 13.713], [10.538, -0.319, 13.666], [2.268, -0.304, 13.717], [14.123, -7.838, 13.726], [5.836, -7.83, 13.657], [14.009, -4.419, 13.715], [5.854, -4.382, 13.67], [8.302, -2.055, 13.625], [0.153, -2.037, 13.706], [12.377, -2.053, 13.673], [4.218, -2.002, 13.576], [14.547, -2.041, 12.017], [6.356, -2.033, 11.984], [8.204, -4.334, 11.852], [0.049, -4.358, 11.927], [8.204, -7.865, 11.85], [0.048, -7.838, 11.885], [10.56, -6.102, 11.864], [2.413, -6.097, 11.875], [14.333, -0.021, 11.63], [6.17, -0.004, 11.617], [10.243, -0.013, 11.623], [2.077, 0.003, 11.63], [10.249, -4.06, 11.62], [2.083, -4.061, 11.635], [14.325, -4.064, 11.636], [6.165, -4.06, 11.618], [9.935, -2.034, 11.366], [1.744, -2.03, 11.408], [12.298, -0.264, 11.392], [4.111, -0.289, 11.392], [12.294, -3.794, 11.374], [4.116, -3.783, 11.375], [14.114, -6.108, 11.31], [5.955, -6.102, 11.278], [16.295, -6.105, 9.743], [8.139, -6.105, 9.743], [12.169, -6.105, 9.701], [4.013, -6.105, 9.701], [14.565, -3.755, 9.592], [6.409, -3.755, 9.592], [14.565, -0.316, 9.592], [6.409, -0.316, 9.592], [10.022, -7.838, 9.585], [1.866, -7.838, 9.585], [10.022, -4.372, 9.586], [1.866, -4.372, 9.586], [12.403, -2.035, 9.549], [4.247, -2.035, 9.549], [8.297, -2.035, 9.475], [0.141, -2.035, 9.475], [10.555, -2.035, 7.832], [2.399, -2.035, 7.832], [12.292, -4.447, 7.738], [4.136, -4.447, 7.738], [12.293, -7.763, 7.739], [4.136, -7.763, 7.739], [14.728, -6.105, 7.79], [6.572, -6.105, 7.79], [10.256, -8.119, 7.498], [2.1, -8.119, 7.498], [10.256, -4.092, 7.498], [2.1, -4.092, 7.498], [14.327, -0.013, 7.513], [6.171, -0.013, 7.513], [14.327, -4.058, 7.513], [6.171, -4.058, 7.513], [13.905, -2.035, 7.35], [5.749, -2.035, 7.35], [8.219, -0.373, 7.348], [0.062, -0.373, 7.348], [8.219, -3.698, 7.348], [0.062, -3.698, 7.348], [9.945, -6.105, 7.154], [1.788, -6.105, 7.154], [12.31, -6.105, 5.717], [4.154, -6.105, 5.717], [16.077, -6.105, 5.688], [7.92, -6.105, 5.688], [10.437, -3.724, 5.5], [2.281, -3.724, 5.5], [10.438, -0.348, 5.5], [2.281, -0.348, 5.5], [14.201, -7.808, 5.519], [6.045, -7.808, 5.519], [14.201, -4.402, 5.519], [6.045, -4.402, 5.519], [8.526, -2.035, 5.574], [0.37, -2.035, 5.574], [12.217, -2.036, 5.59], [4.061, -2.036, 5.59], [18.657, -12.081, 18.374], [18.679, -6.587, 18.236], [20.958, -5.021, 18.096], [18.645, -9.493, 18.088], [20.96, -7.815, 18.014], [23.336, -6.211, 17.966], [25.642, -4.712, 18.256], [21.07, -10.45, 18.238], [23.395, -8.921, 18.253], [25.674, -7.321, 18.249], [27.933, -5.882, 18.24], [30.452, -4.166, 18.392], [23.4, -11.597, 18.27], [25.739, -10.094, 18.024], [28.102, -8.499, 18.026], [30.387, -6.787, 18.115], [16.388, -5.412, 18.231], [28.102, -11.371, 18.045], [30.377, -9.71, 18.226], [16.362, -8.153, 17.998], [16.355, -10.887, 18.239], [17.135, -12.214, 20.405], [17.141, -6.802, 20.33], [19.492, -5.237, 20.413], [17.159, -9.462, 20.313], [19.452, -7.973, 20.302], [21.776, -6.395, 20.22], [24.098, -4.874, 20.362], [19.518, -10.624, 20.39], [21.817, -9.077, 20.324], [24.115, -7.539, 20.351], [26.475, -5.99, 20.395], [28.778, -4.486, 20.364], [21.812, -11.828, 20.342], [24.205, -10.238, 20.368], [26.487, -8.716, 20.291], [28.806, -7.193, 20.315], [31.144, -5.614, 20.412], [26.514, -11.391, 20.289], [28.776, -9.904, 20.301], [31.142, -8.28, 20.282], [31.162, -10.966, 20.427], [15.601, -4.239, 22.497], [15.601, -6.952, 22.497], [17.932, -5.401, 22.497], [15.601, -9.665, 22.497], [17.932, -8.114, 22.497], [20.262, -6.564, 22.497], [22.592, -5.014, 22.497], [17.932, -10.828, 22.497], [20.262, -9.277, 22.497], [22.592, -7.727, 22.497], [24.923, -6.176, 22.497], [27.253, -4.626, 22.497], [20.262, -11.99, 22.497], [22.592, -10.44, 22.497], [24.923, -8.89, 22.497], [27.253, -7.339, 22.497], [29.584, -5.789, 22.497], [24.923, -11.603, 22.497], [27.253, -10.052, 22.497], [29.584, -8.502, 22.497], [29.584, -11.215, 22.497], [18.708, -12.12, 24.684], [18.708, -6.693, 24.684], [21.039, -5.143, 24.684], [18.708, -9.406, 24.684], [21.039, -7.856, 24.684], [23.369, -6.306, 24.684], [25.7, -4.755, 24.684], [21.039, -10.569, 24.684], [23.369, -9.019, 24.684], [25.7, -7.468, 24.684], [28.03, -5.918, 24.684], [30.36, -4.368, 24.684], [23.369, -11.732, 24.684], [25.7, -10.182, 24.684], [28.03, -8.631, 24.684], [30.36, -7.081, 24.684], [16.378, -5.531, 24.684], [28.03, -11.344, 24.684], [30.36, -9.794, 24.684], [16.378, -8.244, 24.684], [16.378, -10.957, 24.684]]}, "structure_relaxed_by_DFT": {"cell_angstrom": [[0.0, -8.139, 0.0], [16.313, 0.0, 0.0], [0.0, 0.0, 30.184]], "elements": ["O", "O", "O", "O", "O", "O", "O", "O", "Hf", "Hf", "Hf", "Hf", "Hf", "Hf", "Hf", "Hf", "O", "O", "O", "O", "O", "O", "O", "O", "Sr", "Sr", "Sr", "Sr", "O", "O", "O", "O", "O", "O", "O", "O", "Sr", "Sr", "Sr", "Sr", "O", "O", "O", "O", "O", "O", "O", "O", "Hf", "Hf", "Hf", "Hf", "Hf", "Hf", "Hf", "Hf", "O", "O", "O", "O", "O", "O", "O", "O", "Sr", "Sr", "Sr", "Sr", "O", "O", "O", "O", "O", "O", "O", "O", "Sr", "Sr", "Sr", "Sr", "O", "O", "O", "O", "O", "O", "O", "O", "Hf", "Hf", "Hf", "Hf", "Hf", "Hf", "Hf", "Hf", "O", "O", "O", "O", "O", "O", "O", "O", "Sr", "Sr", "Sr", "Sr", "O", "O", "O", "O", "O", "O", "O", "O", "Sr", "Sr", "Sr", "Sr", "Rh", "Rh", "Rh", "Rh", "Rh", "Rh", "Rh", "Rh", "Rh", "Rh", "Rh", "Rh", "Rh", "Rh", "Rh", "Rh", "Rh", "Rh", "Rh", "Rh", "Rh", "Rh", "Rh", "Rh", "Rh", "Rh", "Rh", "Rh", "Rh", "Rh", "Rh", "Rh", "Rh", "Rh", "Rh", "Rh", "Rh", "Rh", "Rh", "Rh", "Rh", "Rh", "Rh", "Rh", "Rh", "Rh", "Rh", "Rh", "Rh", "Rh", "Rh", "Rh", "Rh", "Rh", "Rh", "Rh", "Rh", "Rh", "Rh", "Rh", "Rh", "Rh", "Rh", "Rh", "Rh", "Rh", "Rh", "Rh", "Rh", "Rh", "Rh", "Rh", "Rh", "Rh", "Rh", "Rh", "Rh", "Rh", "Rh", "Rh", "Rh", "Rh", "Rh", "Rh"], "positions_angstrom": [[9.844, -2.018, 15.963], [2.267, -1.973, 15.971], [12.209, -3.731, 15.916], [4.2, -4.409, 15.95], [12.192, -8.37, 15.892], [4.222, -7.846, 15.905], [14.151, -6.141, 15.969], [6.591, -6.108, 15.918], [10.135, 0.015, 15.611], [2.154, 0.086, 15.69], [14.276, -8.219, 15.706], [6.272, -8.172, 15.593], [14.312, -4.016, 15.675], [6.247, -4.036, 15.623], [10.156, -4.066, 15.615], [2.098, -4.085, 15.666], [14.391, -2.044, 15.196], [6.074, -2.036, 15.225], [8.202, -0.029, 15.018], [0.056, 0.009, 15.694], [8.2, -4.028, 15.069], [0.051, -4.041, 15.361], [10.267, -6.091, 15.224], [2.01, -6.07, 15.205], [12.242, -6.154, 13.716], [4.082, -6.077, 13.768], [-0.077, -6.114, 13.781], [8.12, -6.084, 13.68], [10.541, -3.712, 13.65], [2.385, -3.69, 13.7], [10.56, -0.344, 13.649], [2.288, -0.3, 13.704], [14.122, -7.832, 13.714], [5.833, -7.802, 13.644], [14.018, -4.425, 13.705], [5.852, -4.391, 13.657], [8.33, -2.047, 13.586], [0.176, -2.026, 13.702], [12.393, -2.049, 13.648], [4.23, -1.996, 13.554], [14.564, -2.041, 12.02], [6.361, -2.029, 11.984], [8.211, -4.316, 11.844], [0.056, -4.359, 11.928], [8.211, -7.877, 11.845], [0.055, -7.832, 11.885], [10.55, -6.102, 11.867], [2.413, -6.094, 11.87], [14.343, -0.02, 11.619], [6.175, -0.002, 11.607], [10.251, -0.012, 11.61], [2.084, 0.007, 11.617], [10.257, -4.058, 11.607], [2.088, -4.058, 11.623], [14.336, -4.06, 11.625], [6.171, -4.054, 11.609], [9.954, -2.033, 11.351], [1.751, -2.027, 11.406], [12.308, -0.256, 11.392], [4.117, -0.283, 11.388], [12.304, -3.799, 11.375], [4.121, -3.782, 11.375], [14.117, -6.107, 11.32], [5.965, -6.099, 11.286], [16.295, -6.105, 9.743], [8.139, -6.105, 9.743], [12.169, -6.105, 9.701], [4.013, -6.105, 9.701], [14.565, -3.755, 9.592], [6.409, -3.755, 9.592], [14.565, -0.316, 9.592], [6.409, -0.316, 9.592], [10.022, -7.838, 9.585], [1.866, -7.838, 9.585], [10.022, -4.372, 9.586], [1.866, -4.372, 9.586], [12.403, -2.035, 9.549], [4.247, -2.035, 9.549], [8.297, -2.035, 9.475], [0.141, -2.035, 9.475], [10.555, -2.035, 7.832], [2.399, -2.035, 7.832], [12.292, -4.447, 7.738], [4.136, -4.447, 7.738], [12.293, -7.763, 7.739], [4.136, -7.763, 7.739], [14.728, -6.105, 7.79], [6.572, -6.105, 7.79], [10.256, -8.119, 7.498], [2.1, -8.119, 7.498], [10.256, -4.092, 7.498], [2.1, -4.092, 7.498], [14.327, -0.013, 7.513], [6.171, -0.013, 7.513], [14.327, -4.058, 7.513], [6.171, -4.058, 7.513], [13.905, -2.035, 7.35], [5.749, -2.035, 7.35], [8.219, -0.373, 7.348], [0.062, -0.373, 7.348], [8.219, -3.698, 7.348], [0.062, -3.698, 7.348], [9.945, -6.105, 7.154], [1.788, -6.105, 7.154], [12.31, -6.105, 5.717], [4.154, -6.105, 5.717], [16.077, -6.105, 5.688], [7.92, -6.105, 5.688], [10.437, -3.724, 5.5], [2.281, -3.724, 5.5], [10.438, -0.348, 5.5], [2.281, -0.348, 5.5], [14.201, -7.808, 5.519], [6.045, -7.808, 5.519], [14.201, -4.402, 5.519], [6.045, -4.402, 5.519], [8.526, -2.035, 5.574], [0.37, -2.035, 5.574], [12.217, -2.036, 5.59], [4.061, -2.036, 5.59], [18.658, -12.067, 18.314], [18.673, -6.571, 18.174], [20.958, -5.02, 18.031], [18.657, -9.482, 18.049], [20.964, -7.798, 18.004], [23.324, -6.209, 17.96], [25.648, -4.698, 18.2], [21.067, -10.459, 18.169], [23.39, -8.925, 18.198], [25.683, -7.32, 18.186], [27.941, -5.872, 18.171], [30.465, -4.148, 18.331], [23.413, -11.579, 18.216], [25.729, -10.103, 18.003], [28.124, -8.491, 18.008], [30.361, -6.775, 18.066], [16.366, -5.433, 18.163], [28.122, -11.344, 17.994], [30.381, -9.708, 18.174], [16.38, -8.134, 17.971], [16.38, -10.853, 18.177], [17.138, -12.217, 20.355], [17.146, -6.794, 20.281], [19.508, -5.236, 20.352], [17.162, -9.466, 20.265], [19.463, -7.967, 20.253], [21.796, -6.394, 20.19], [24.106, -4.87, 20.313], [19.523, -10.626, 20.337], [21.822, -9.084, 20.28], [24.132, -7.533, 20.297], [26.485, -5.986, 20.346], [28.781, -4.48, 20.308], [21.81, -11.826, 20.285], [24.207, -10.237, 20.316], [26.484, -8.712, 20.235], [28.81, -7.18, 20.261], [31.15, -5.61, 20.352], [26.51, -11.403, 20.244], [28.785, -9.897, 20.253], [31.145, -8.284, 20.249], [31.173, -10.97, 20.382], [15.603, -4.243, 22.431], [15.603, -6.956, 22.431], [17.933, -5.406, 22.431], [15.603, -9.669, 22.431], [17.933, -8.119, 22.431], [20.263, -6.568, 22.431], [22.594, -5.018, 22.431], [17.933, -10.832, 22.431], [20.263, -9.282, 22.431], [22.594, -7.731, 22.431], [24.924, -6.181, 22.431], [27.255, -4.631, 22.431], [20.263, -11.995, 22.431], [22.594, -10.444, 22.431], [24.924, -8.894, 22.431], [27.255, -7.344, 22.431], [29.585, -5.793, 22.431], [24.924, -11.607, 22.431], [27.255, -10.057, 22.431], [29.585, -8.506, 22.431], [29.585, -11.22, 22.431], [18.71, -12.124, 24.618], [18.71, -6.698, 24.618], [21.04, -5.147, 24.618], [18.71, -9.411, 24.618], [21.04, -7.86, 24.618], [23.371, -6.31, 24.618], [25.701, -4.76, 24.618], [21.04, -10.574, 24.618], [23.371, -9.023, 24.618], [25.701, -7.473, 24.618], [28.031, -5.923, 24.618], [30.362, -4.372, 24.618], [23.371, -11.736, 24.618], [25.701, -10.186, 24.618], [28.031, -8.636, 24.618], [30.362, -7.085, 24.618], [16.38, -5.535, 24.618], [28.031, -11.349, 24.618], [30.362, -9.798, 24.618], [16.38, -8.248, 24.618], [16.38, -10.961, 24.618]]}, "run_times": ["search of a film's placings with PET-MAD (204 atoms): 195 s on 16 vCPUs (Intel Xeon).", "r²SCAN+rVV10 relaxation of a slab, 5 runs (84 to 204 atoms): 61 to 1,358 s each on 16 vCPUs (AMD EPYC, Intel Xeon).", "r²SCAN+rVV10 levels of a slab (204 atoms): 381 s on 16 vCPUs (Intel Xeon)."]}